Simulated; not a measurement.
{"formula": "PtTeSe4", "space_group": "C2/m", "property": "spin–orbit splittings at the band edges", "method": {"name": "r²SCAN with spin–orbit coupling", "program": "dft", "known_error": "In our tests on 11 semiconductors with no atom heavier than tellurium, r²SCAN's split-off energies were typically 5% under the measured ones (in Carrier and Wei, arXiv:cond-mat/0403409), while its gaps are usually too narrow, and its spin splittings have had only one test against measurement (Sakano et al., arXiv:1205.3005)."}, "notes": ["The bands, and so the gap, were made self-consistent with spin–orbit coupling, with no atom moved.", "The crystal has an inversion, which with time reversal keeps every level twofold, so no band's spins are split.", "Coordinates of k are in the reciprocal axes of the conventional cell.", "The remaining notes are on the crystal's structure and ground state.", "Without spin–orbit coupling, a narrow gap in r²SCAN+rVV10 of a compound of Sb, Te, Hg or Tl can be too wide as well as too narrow."], "values": {"r²SCAN_gap_without_the_coupling_eV": 0.14, "r²SCAN_gap_with_the_coupling_eV": 0.15, "valence_top_at": "near k = (0.16, 0.15, −0.21)", "conduction_bottom_at": "near k = (0.82, 0.27, 0.26)", "valence_spin_splitting_meV": 0, "valence_spin_splitting_coefficient_α_eV_Å": 0, "conduction_spin_splitting_meV": 0, "conduction_spin_splitting_coefficient_α_eV_Å": 0}, "structure": {"cell": {"a": 12.075, "b": 3.797, "c": 6.588, "beta": 101.02}, "sites": [["Pt", "2a", 0, 0, 0], ["Te", "2d", 0, 0.5, 0.5], ["Se", "4i", 0.1329, 0, 0.3474], ["Se", "4i", 0.3791, 0, 0.0923]], "relaxed_in": "r²SCAN+rVV10", "starting_structure": "a calculated one from the Open Quantum Materials Database"}, "ground_state": {"method": "r²SCAN+rVV10", "program": "dft", "energy_above_hull_meV_per_atom": 63, "magnetic_order": "none"}, "notes_on_the_results": {"notes": ["Without the coupling, neither edge is a threefold level that lies clear of the other bands, so no split-off energy is given.", "The remaining notes are on the crystal's structure and ground state.", "The crystal's relaxation began in space group P-1 with 6 atoms in the primitive cell, and ended within 0.03 Å of the higher symmetry of space group C2/m."]}, "run_times": {"this_property": ["r²SCAN single point, 2 runs (6 atoms): 6 s (72 k-points) and 15 s (288 k-points) on 4 vCPUs (AMD EPYC).", "r²SCAN single point with band energies (6 atoms, 160 k-points, bands at 390 k-points): 10 s on 16 vCPUs (AMD EPYC).", "r²SCAN single point with band energies, 2 runs (6 atoms, 160 k-points): 14 s (bands at 91 k-points) and 14 s (bands at 90 k-points) on 4 vCPUs (AMD EPYC).", "r²SCAN+SOC single point with band energies (6 atoms, 96 k-points, with a search for the band edges over many further k-points): 28 s on 16 vCPUs (AMD EPYC).", "Together these used 13 vCPU-minutes."]}}